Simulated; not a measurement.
{"series": "Core levels of SiFx, as free molecules", "what_changes": "the number of F", "about": "These values are gathered from the members' own records, and the series may have further members that aren't given here. A pair of members is compared in the methods that have both. The methods disagree on it if two put it in opposite orders, each by more than any stated margin, and it's otherwise too close to tell if one is within that margin. Signs are counted likewise. A percentage is null where the mean size is within the margin. Agreement between methods doesn't show that they're right.", "quantities": [{"quantity": "Si 2p3/2 binding energy from the vacuum level, in eV", "methods_and_checks": ["Plane-wave PAW DFT in VASP 6.6.1, as the difference of total energies with and without a core hole, corrected on a surface for the hole's periodic images. Each functional takes the same structure, which r²SCAN+rVV10 in our DFT code relaxed, mostly from a learned potential's proposal. Each element's binding energies are tied to one measured line, so the functionals' agreement on their size shows little, and it's their changes between members that test them. The runs have a frozen core, and on our test molecules r²SCAN's 2p shifts of Al, Si, P and S were on average 6 to 7% larger than all-electron PySCF's, by up to 0.6 eV, and some metals' were off by as large a share or more. A small shift whose initial- and final-state parts nearly cancel can be off by a larger one. A member with unlike atoms of an element gives the sort that its note names. Unless the quantity names an element, that atom can be of another element from one member to the next, as the one that binds comes first. Outside metals each face has its own zero, its vacuum level, so a change of binding energy between faces includes that of their potentials, and spectra wouldn't show it as it stands. Members can differ in their site and coverage, and their own records have the known errors."], "members": [{"member": "SiF2", "note": "2p3/2 of Si bonded to 2 F", "r²SCAN": 110.2, "HSE06": 110.35, "RPBE": 110.04, "PBEsol": 110.19}, {"member": "SiF4", "note": "2p3/2 of Si bonded to 4 F", "r²SCAN": 111.87, "HSE06": 111.97, "RPBE": 111.54, "PBEsol": 111.59}], "agreement": {"margin": 0.1, "all methods": {"on_each_member's_sign": {"agree": 2, "disagree": 0}, "on_each_pair's_order": {"agree": 1, "disagree": 0}}, "HSE06 against r²SCAN": {"on_each_member's_sign": {"agree": 2, "disagree": 0}, "on_each_pair's_order": {"agree": 1, "disagree": 0}, "mean_difference": 0.125, "mean_absolute_difference_as_percent_of_the_mean_size": 0.1, "mean_absolute_difference_in_changes_between_members_as_percent_of_their_mean_size": 3.0}, "RPBE against r²SCAN": {"on_each_member's_sign": {"agree": 2, "disagree": 0}, "on_each_pair's_order": {"agree": 1, "disagree": 0}, "mean_difference": -0.245, "mean_absolute_difference_as_percent_of_the_mean_size": 0.2, "mean_absolute_difference_in_changes_between_members_as_percent_of_their_mean_size": 10.2}, "PBEsol against r²SCAN": {"on_each_member's_sign": {"agree": 2, "disagree": 0}, "on_each_pair's_order": {"agree": 1, "disagree": 0}, "mean_difference": -0.145, "mean_absolute_difference_as_percent_of_the_mean_size": 0.1, "mean_absolute_difference_in_changes_between_members_as_percent_of_their_mean_size": 16.2}}}, {"quantity": "F 1s binding energy from the vacuum level, in eV", "methods_and_checks": ["Plane-wave PAW DFT in VASP 6.6.1, as the difference of total energies with and without a core hole, corrected on a surface for the hole's periodic images. Each functional takes the same structure, which r²SCAN+rVV10 in our DFT code relaxed, mostly from a learned potential's proposal. Each element's binding energies are tied to one measured line, so the functionals' agreement on their size shows little, and it's their changes between members that test them. The runs have a frozen core, and on our test molecules r²SCAN's 2p shifts of Al, Si, P and S were on average 6 to 7% larger than all-electron PySCF's, by up to 0.6 eV, and some metals' were off by as large a share or more. A small shift whose initial- and final-state parts nearly cancel can be off by a larger one. A member with unlike atoms of an element gives the sort that its note names. Unless the quantity names an element, that atom can be of another element from one member to the next, as the one that binds comes first. Outside metals each face has its own zero, its vacuum level, so a change of binding energy between faces includes that of their potentials, and spectra wouldn't show it as it stands. Members can differ in their site and coverage, and their own records have the known errors."], "members": [{"member": "SiF2", "note": "1s of F bonded to Si", "r²SCAN": 693.21, "HSE06": 693.11, "RPBE": 693.05, "PBEsol": 693.21}, {"member": "SiF4", "note": "1s of F bonded to Si", "r²SCAN": 694.57, "HSE06": 694.55, "RPBE": 694.34, "PBEsol": 694.52}], "agreement": {"margin": 0.1, "all methods": {"on_each_member's_sign": {"agree": 2, "disagree": 0}, "on_each_pair's_order": {"agree": 1, "disagree": 0}}, "HSE06 against r²SCAN": {"on_each_member's_sign": {"agree": 2, "disagree": 0}, "on_each_pair's_order": {"agree": 1, "disagree": 0}, "mean_difference": -0.06, "mean_absolute_difference_as_percent_of_the_mean_size": 0.0, "mean_absolute_difference_in_changes_between_members_as_percent_of_their_mean_size": 5.9}, "RPBE against r²SCAN": {"on_each_member's_sign": {"agree": 2, "disagree": 0}, "on_each_pair's_order": {"agree": 1, "disagree": 0}, "mean_difference": -0.195, "mean_absolute_difference_as_percent_of_the_mean_size": 0.0, "mean_absolute_difference_in_changes_between_members_as_percent_of_their_mean_size": 5.1}, "PBEsol against r²SCAN": {"on_each_member's_sign": {"agree": 2, "disagree": 0}, "on_each_pair's_order": {"agree": 1, "disagree": 0}, "mean_difference": -0.025, "mean_absolute_difference_as_percent_of_the_mean_size": 0.0, "mean_absolute_difference_in_changes_between_members_as_percent_of_their_mean_size": 3.7}}}]}